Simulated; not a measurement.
{"material": "amorphous B₃₇Al₂₉Ca₂₃Na₁₁ oxide", "family": "silicate glasses and oxynitrides", "design": {"base": "B", "second": "Na", "second_percent": 11, "third": "Al", "third_percent": 29, "fourth": "Ca", "fourth_percent": 23, "nitrogen": 0}, "nominal_atomic_percent": {"Al": 12.75, "B": 16.26, "Ca": 10.11, "Na": 4.84, "O": 56.04}, "method": "One cell of this glass, which learned potentials quenched from the melt and DFT then relaxed. One cell's values scatter about the glass's. Springs kept the hot anions from pairing. So fast a quench leaves more disorder than a real glass has, and the composition may really crystallise or unmix. VASP then calculated the cells in r²SCAN+rVV10 at one k-point, without spin. A cell counts as relaxed if no force is over 0.15 eV/Å. A learned potential proposes how the ions follow a strain or a field, and directions in which it slides are pinned. That can leave one cell's modulus a fifth too high. The moduli are Voigt's averages, an upper bound. Neighbours are counted within 1.32 times the cation's usual distance to its three nearest anions, and their means are over the cations. The mean bond length averages each kind of bond's median. The formation energy is from the elements' crystals and molecules, whose runs had their own cutoff and k-meshes, with no correction. The electrons' responses are plain r²SCAN's. The spectrum is of independent electrons on a finer mesh, with the empty bands raised by HSE06's shift. Tauc's line is fitted where α is 30,000 to 200,000 per cm, and no gap is given where it ends well below the cells' lowest transitions. The index is at 633 nm, from ε∞ in a finite field, with that spectrum's dispersion.", "check_against_measurements": {"summary": "Against measurements on dense films and bulk glasses of oxides and oxynitrides, this method's mean error, and its root-mean-square error in a change, were: density 1% low and 5% (45 cases); Young's modulus 18% low and 21% (29 cases); index 1% high and 3% (34 cases); dielectric constant κ 3% low and 37% (76 cases); Tauc gap 13% low and 23% (31 cases, and 1 with no value). Over amorphous materials of all sorts, they were 1% high and 2% for 50 bond lengths, and 1% high and 13% for 53 coordination numbers. No formation energy or thermal conductivity was compared.", "properties": {"density": {"bar": "met", "least_change_taken_as_resolved": "12%"}, "Young's modulus": {"bar": "missed, with an error in a change of 21% (23% among films), against a bar of 11% and 64% for predicting no change", "least_change_taken_as_resolved": "26%"}, "refractive index": {"bar": "missed, with an error in a change of 4.1% among films, against a bar of 3.5% and 19% for predicting no change", "least_change_taken_as_resolved": "7%"}, "dielectric constant κ": {"bar": "missed, with an error in a change of 37% (45% among films), against a bar of 15% and 90% for predicting no change", "least_change_taken_as_resolved": "57%"}, "Tauc gap": {"bar": "missed, with an error in a change of 23%, against a bar of 9% and 39% for predicting no change", "least_change_taken_as_resolved": "26%"}, "mean bond length": {"bar": "missed, with an error in a change of 2.7% among films, against a bar of 2% and 22% for predicting no change", "least_change_taken_as_resolved": "4%"}, "mean coordination number": {"bar": "missed, with an error in a change of 13% (15% among films), against a bar of 10% and 69% for predicting no change", "least_change_taken_as_resolved": "17%"}}}, "atoms_in_the_cell": {"Al": 13, "B": 16, "Ca": 10, "Na": 5, "O": 56}, "density_g_per_cm3": 2.527, "youngs_modulus_gpa": 62.854, "mean_coordination": 4.341, "mean_bond_length_angstrom": 1.968, "formation_energy_ev_per_atom": -2.927, "bulk_modulus_gpa": 51.717, "shear_modulus_gpa": 24.222, "failures": [], "structure_from_the_learned_potential": {"cubic_cell_side_angstrom": 10.882, "positions_angstrom": {"Al": [[10.204, 9.3, 7.425], [9.637, 1.533, 7.978], [3.416, 4.437, 1.538], [0.196, 6.63, 3.096], [1.999, 1.03, 5.336], [8.035, 3.201, 4.938], [6.866, 0.52, 8.578], [0.57, 5.353, 0.398], [6.362, 1.78, 3.142], [7.108, 10.702, 1.003], [8.943, 8.085, 1.624], [6.68, 7.514, 3.349], [0.854, 3.043, 7.325]], "B": [[2.328, 9.458, 0.856], [10.454, 4.552, 4.695], [5.464, 8.93, 1.246], [8.221, 8.146, 5.721], [1.972, 9.238, 6.182], [10.418, 2.052, 5.026], [7.292, 5.057, 8.86], [7.452, 3.394, 7.781], [5.526, 3.506, 0.021], [3.507, 2.344, 3.144], [2.281, 7.024, 1.52], [4.633, 1.732, 9.297], [3.651, 7.485, 6.314], [10.158, 7.479, 9.814], [5.013, 5.261, 3.861], [0.133, 2.887, 10.242]], "Ca": [[3.638, 0.828, 0.825], [5.822, 9.978, 5.826], [3.321, 8.747, 3.7], [5.865, 5.855, 6.399], [1.675, 0.326, 8.763], [7.468, 8.5, 9.303], [8.706, 10.522, 3.938], [5.953, 6.154, 0.616], [8.019, 2.323, 10.813], [9.852, 5.9, 7.045]], "Na": [[2.308, 5.749, 8.768], [4.927, 2.616, 5.887], [8.163, 4.752, 2.431], [2.31, 5.206, 5.536], [0.331, 2.578, 2.385]], "O": [[0.221, 3.351, 4.556], [8.463, 4.465, 8.292], [9.119, 1.885, 4.493], [1.933, 7.102, 2.833], [5.285, 1.225, 8.199], [2.029, 1.826, 6.898], [4.361, 4.235, 0.085], [10.595, 5.412, 1.886], [9.123, 4.616, 4.997], [5.828, 8.313, 0.108], [6.34, 4.088, 8.491], [7.399, 1.328, 1.801], [5.513, 2.216, 10.342], [7.435, 8.547, 4.606], [7.09, 6.234, 9.404], [2.624, 3.061, 2.312], [2.291, 5.733, 0.934], [7.167, 3.296, 6.437], [7.966, 2.036, 8.365], [4.702, 2.068, 2.539], [7.892, 7.1, 6.491], [8.134, 9.609, 1.862], [3.345, 1.614, 9.577], [0.38, 0.962, 4.704], [2.625, 10.227, 5.478], [10.173, 8.057, 2.842], [4.654, 8.067, 5.599], [7.019, 9.984, 7.633], [5.393, 10.312, 1.274], [4.418, 4.651, 4.9], [0.238, 5.756, 4.622], [6.12, 6.067, 4.13], [0.206, 6.512, 10.029], [0.121, 2.336, 8.909], [9.942, 10.78, 8.259], [2.51, 8.045, 0.681], [10.192, 2.402, 0.281], [0.916, 4.723, 7.285], [6.897, 3.346, 3.674], [10.258, 2.316, 6.543], [2.113, 10.187, 10.633], [6.507, 0.581, 4.403], [7.403, 0.057, 10.18], [2.576, 10.034, 2.058], [1.008, 3.902, 10.445], [9.936, 7.898, 8.491], [2.312, 7.919, 5.93], [3.787, 6.509, 7.203], [3.181, 1.838, 4.347], [6.692, 4.003, 0.497], [9.337, 7.988, 10.773], [4.536, 5.298, 2.552], [1.057, 9.538, 7.131], [9.337, 8.961, 5.932], [7.685, 6.907, 2.04], [5.291, 8.249, 2.473]]}}, "structure_relaxed_by_dft": {"cubic_cell_side_angstrom": 10.834, "positions_angstrom": {"Al": [[10.131, 9.275, 7.387], [9.616, 1.562, 7.936], [3.374, 4.411, 1.492], [0.187, 6.66, 3.116], [2.01, 1.006, 5.311], [7.984, 3.184, 4.9], [6.879, 0.5, 8.515], [0.574, 5.356, 0.4], [6.335, 1.792, 3.112], [7.044, 10.647, 0.991], [8.899, 8.058, 1.637], [6.626, 7.49, 3.338], [0.896, 3.044, 7.296]], "B": [[2.203, 9.498, 0.93], [10.409, 4.53, 4.648], [5.399, 8.871, 1.198], [8.161, 8.106, 5.698], [1.97, 9.166, 6.174], [10.381, 2.045, 4.993], [7.33, 5.037, 8.846], [7.431, 3.385, 7.738], [5.501, 3.465, 10.814], [3.489, 2.33, 3.112], [2.257, 7.038, 1.533], [4.62, 1.669, 9.205], [3.67, 7.443, 6.321], [10.104, 7.462, 9.773], [4.974, 5.209, 3.839], [0.168, 2.881, 10.216]], "Ca": [[3.583, 0.857, 0.813], [5.763, 9.995, 5.832], [3.322, 8.727, 3.701], [5.858, 5.784, 6.363], [1.607, 0.303, 8.73], [7.437, 8.445, 9.259], [8.688, 10.441, 3.926], [5.936, 6.1, 0.635], [8.009, 2.295, 10.769], [9.852, 5.898, 6.995]], "Na": [[2.303, 5.73, 8.76], [4.888, 2.561, 5.855], [8.213, 4.736, 2.409], [2.306, 5.23, 5.495], [0.385, 2.285, 2.405]], "O": [[0.226, 3.332, 4.485], [8.477, 4.435, 8.235], [9.071, 1.861, 4.476], [1.928, 7.093, 2.855], [5.285, 1.165, 8.105], [2.048, 1.812, 6.865], [4.328, 4.187, 0.046], [10.529, 5.487, 1.871], [9.078, 4.587, 4.959], [5.764, 8.245, 0.065], [6.345, 4.098, 8.468], [7.356, 1.318, 1.776], [5.496, 2.173, 10.246], [7.366, 8.522, 4.596], [7.168, 6.195, 9.441], [2.593, 3.017, 2.259], [2.292, 5.757, 0.923], [7.116, 3.297, 6.398], [7.937, 2.027, 8.313], [4.684, 2.056, 2.502], [7.854, 7.046, 6.463], [8.041, 9.554, 1.872], [3.332, 1.536, 9.485], [0.391, 0.94, 4.666], [2.639, 10.163, 5.488], [10.11, 8.094, 2.881], [4.658, 8.056, 5.615], [7.066, 9.922, 7.566], [5.322, 10.258, 1.22], [4.387, 4.589, 4.883], [0.23, 5.748, 4.613], [6.054, 6.051, 4.115], [0.185, 6.47, 9.951], [0.14, 2.36, 8.871], [9.922, 10.763, 8.222], [2.409, 8.089, 0.713], [10.181, 2.378, 0.3], [0.951, 4.723, 7.246], [6.871, 3.361, 3.622], [10.248, 2.324, 6.503], [1.931, 10.245, 10.681], [6.458, 0.623, 4.402], [7.377, 0.031, 10.124], [2.514, 10.062, 2.125], [1.045, 3.897, 10.429], [9.856, 7.89, 8.457], [2.313, 7.844, 5.922], [3.819, 6.469, 7.213], [3.169, 1.822, 4.316], [6.664, 3.957, 0.473], [9.318, 7.989, 10.752], [4.495, 5.238, 2.527], [1.041, 9.462, 7.11], [9.294, 8.913, 5.891], [7.649, 6.87, 2.044], [5.237, 8.198, 2.437]]}}, "run_times": ["melt and quench on the learned potential PET-MAD-S 1.6 (with VASP's single points, to correct its pressure), 6 runs (96 to 100 atoms): 6,639 to 7,620 s each on 4 vCPUs (AMD EPYC).", "r²SCAN+rVV10 relaxation in VASP, 6 runs (96 to 100 atoms): 427 to 1,472 s each on 16 vCPUs (AMD EPYC, Intel Xeon).", "r²SCAN response to a field in VASP, 4 runs (100 atoms): 1,043 to 1,818 s each on 16 vCPUs (AMD EPYC, Intel Xeon).", "r²SCAN+rVV10 force constants in VASP, 4 runs (100 atoms): 895 to 1,377 s each on 16 vCPUs (AMD EPYC, Intel Xeon).", "r²SCAN+rVV10 elastic constants in VASP, 6 runs (96 to 100 atoms): 1,303 to 2,467 s each on 16 vCPUs (AMD EPYC, Intel Xeon).", "HSE06 levels in VASP, 4 runs (100 atoms): 169 to 183 s each on 16 vCPUs (AMD EPYC).", "r²SCAN optical spectrum in VASP, 4 runs (100 atoms): 666 to 935 s each on 16 vCPUs (AMD EPYC)."]}